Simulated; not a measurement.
{"formula": "SrPdPtP", "space_group": "Imm2", "property": "optical response and colour of a metal", "method": {"name": "r²SCAN", "program": "dft", "known_error": "In our tests on 21 metals, its reflectance near 633 nm missed the measured one by 4 percentage points in the median, but by 19 to 28 in copper, TiN and AuAl₂, and in an earlier test by 38 in VN."}, "notes": ["The spectrum is that of independent particles, without local fields or spin–orbit coupling. The free electrons' damping isn't calculated, but taken as 0.1 eV. The transitions between bands are smeared by 0.1 eV, and their lifetimes, which would smooth peaks and dips, are left out.", "A reflectance is a flat surface's at normal incidence, and the colour is that of its mirror reflection in daylight. They and ε are means over polarisations. The film is free-standing and has that mean ε, and the sunlight is AM1.5G. The sphere is far smaller than the wavelength, and a value for a range is a mean over photon energy. The dip is the lowest clear local minimum from 390 to 750 nm, and its place is only rough.", "The lowest plasmon is taken as the first energy at which ε₁ rises through zero with an ε₂ under 2, or under 5 if that zero is sharp. The strongest peak of energy loss can lie far higher. Over 8 eV ε₁ often grazes zero, so the plasmon can be many eV wide, and another zero could have counted. Its energy hasn't been tested against measurement."], "values": {"unscreened_plasma_energy_of_free_electrons_eV": 4.4, "least_unscreened_plasma_energy_over_polarisations_eV": 2.38, "polarisation_of_plasmon_and_onset": "along a", "lowest_plasmon_eV": 13.27, "interband_onset_eV": null, "reflectance_percent": {"450 nm": 46, "550 nm": 41, "633 nm": 41, "650 nm": 42}, "permittivity_at_633_nm": {"ε1": 2.4, "ε2": 11}, "dip_in_reflectance": {"wavelength_nm": 570, "reflectance_percent": 40}, "interband_ε2": {"0.5 eV": 13, "0.75 eV": 12, "1 eV": 12, "1.25 eV": 13, "1.5 eV": 14, "2 eV": 11, "3 eV": 11, "5 eV": 4.2}, "colour_CIELAB": {"L*": 70, "a*": 1, "b*": -6, "C*": 6}, "sunlight_absorbed_by_an_opaque_piece_percent": 50, "daylight_through_a_10_nm_film_percent": 36, "width_of_hyperbolic_range_eV": 0.0, "absorption_of_a_small_sphere_in_water_um2_per_um3": {"400 to 700 nm": 17, "700 to 1350 nm": 9.3}, "mean_interband_ε2_from_800_to_2500_nm": 13}, "structure": {"cell": {"a": 4.148, "b": 4.303, "c": 9.42}, "sites": [["Sr", "2a", 0, 0, 0], ["Pd", "2a", 0, 0, 0.3488], ["Pt", "2a", 0, 0, 0.6446], ["P", "2b", 0, 0.5, 0.2475]], "relaxed_in": "r²SCAN", "starting_structure": "a calculated one from the Alexandria database"}, "ground_state": {"method": "r²SCAN", "program": "dft", "energy_above_hull_meV_per_atom": 102, "magnetic_order": "none"}, "notes_on_the_results": {"notes": ["The free electrons' plasma energy is 4.40 eV (5.7 along a, 4.4 along b and 2.4 along c). The plasmon is given for light polarised along a, where the crystal conducts best. That polarisation's ε₁ first rises through zero at 2.20 eV, but with an ε₂ of 12 that is too damped to count as a plasmon. The lowest zero that is sharp, or has little loss, is the plasmon at 13.27 eV.", "Up to 8 eV, the mean ε₂ of the transitions between bands has local peaks of 14 at 1.5 eV and 14 at 2.5 eV. For light polarised along a, the ε₂ of the transitions between bands is already over 1 at 0.3 eV, the lowest energy that is looked at, so no onset is given. A clear window, in which it stays under 1 just above the plasmon, is looked for only where the plasmon lies under 5 eV.", "At 633 nm, by axis, ε is −2.8 + 13i along a, 4.6 + 6.3i along b and 5.5 + 15i along c. Depending on the polarisation, it reflects 51% along a, 28% along b and 44% along c, a contrast of 24 points by the unrounded values.", "Between 0.5 and 5 eV, a small sphere of it in water absorbs with its most prominent peak at 4.79 eV, where its cross-section for each volume is 79 μm² per μm³ and ε is −1.6 + 3.8i for the polarisation that absorbs most. The sphere's plasmon needs ε₁ near −3.5 and a small ε₂.", "From 0.45 eV to 2.20 eV, ε₁ is negative for one polarisation and positive for another, and that is the widest of several such stretches. But to count as hyperbolic it has to be larger in size than ε₂ in both, and no such range is 0.05 eV wide. Within that stretch it comes nearest at 0.83 eV, where ε is −32 + 17i along a, −18 + 8.9i along b and 13 + 19i along c."]}, "run_times": {"this_property": ["r²SCAN single point with independent-particle optics (4 atoms, 768 k-points, 384-point k-mesh for the optics, 66 bands, k·p interpolation between the k-points): 72 s on 4 vCPUs (Intel Xeon)."]}}